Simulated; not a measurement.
{"formula": "Cr2O3", "space_group": "R-3", "property": "magnetic ordering temperature, exchange couplings and magnons", "method": {"name": "r²SCAN linear response, with a classical Monte Carlo", "program": "The DFT code and UppASD 6.0.2"}, "notes": ["These values belong to the calculated collinear order, which may well not be the real one, and another order would have others.", "The spins are turned slightly, with all the electrons free to relax, and the energy is mapped on E = −Σ J e·e over pairs of unit vectors, so a positive J favours parallel spins.", "The response leaves out the U with which the crystal was relaxed.", "The model leaves out anisotropy, which can hold a collinear order against a small gain.", "The Curie–Weiss temperature is much rougher than an ordering temperature, and can have the wrong sign where couplings compete.", "A coupling's neighbours are the number of such pairs that an atom of its first site has, on average.", "With the same couplings, quantum spins S would have mean-field and Curie–Weiss temperatures (S + 1)/S times as large as these classical ones.", "An element's sites are numbered as they come in the structure.", "The remaining notes are on the crystal's structure and ground state.", "A non-collinear magnetic order, of which none was calculated, may be lower.", "In our tests on oxides, the gap in r²SCAN with a U missed measured ones by 0.5 eV on average, and was about as often too wide as too narrow.", "r²SCAN+U can choose the wrong magnetic order, or give one to a crystal that really has none."], "caution": "Some of these results are doubtful; see the notes after them.", "values": {"curie_temperature_K": null, "mean_field_temperature_K": null, "curie_weiss_temperature_K": -300, "model_keeps_the_order": false, "magnon_bandwidth_meV": null, "mean_spins_with_what_they_induce_μB": {"Cr1": 2.84, "Cr2": 2.87, "Cr3": 2.86}, "chief_couplings": [{"pair": "Cr1–Cr3", "distance_Å": 2.59, "neighbours": 2, "spins": "opposed", "J_meV": -36.2}, {"pair": "Cr1–Cr3", "distance_Å": 3.58, "neighbours": 6, "spins": "opposed", "J_meV": 2.5}, {"pair": "Cr2–Cr3", "distance_Å": 2.92, "neighbours": 6, "spins": "opposed", "J_meV": -14.8}, {"pair": "Cr3–Cr3", "distance_Å": 2.95, "neighbours": 3, "spins": "parallel", "J_meV": -4.3}, {"pair": "Cr3–Cr3", "distance_Å": 5.19, "neighbours": 1, "spins": "parallel", "J_meV": 2.8}, {"pair": "Cr1–Cr2", "distance_Å": 3.73, "neighbours": 6, "spins": "parallel", "J_meV": -0.07}]}, "measured": ["Measured on Cr2O3 (Al2O3 type, R-3c): Curie-Weiss temperature -485 K."], "structure": {"cell": {"a": 5.036, "c": 14.053}, "sites": [["Cr", "3a", 0, 0, 0], ["Cr", "3b", 0, 0, 0.5], ["Cr", "6c", 0, 0, 0.1845], ["O", "18f", 0.014, 0.3102, 0.0925]], "relaxed_in": "r²SCAN+U (U = 1 eV on Cr)", "starting_structure": "a calculated one from the Materials Project"}, "ground_state": {"method": "r²SCAN+U", "program": "dft", "energy_above_hull_meV_per_atom": 71, "magnetic_order": "ferrimagnetic"}, "notes_on_the_results": {"notes": ["In this calculation it is an insulator.", "All of one atom's couplings add up to: Cr1 +57.2, Cr2 +89.3, Cr3 +63.9 meV. In such a sum each counts as positive where it favours this order. The model fades them out between 7 and 14 Å, and each sum is of the faded ones, though the chief couplings are given whole. In the model, parallel spins lie 73 meV per spin above this order, with the structure held.", "Cooled in UppASD, the model ends in a spiral or canted state, 0.88 meV per spin below this order. That gain is 2.5% of the cooled state's energy. In that state the Cr2–Cr3 pairs at 2.92 Å that are opposed in this order have a mean cosine of −0.83, and the Cr1–Cr3 pairs at 3.58 Å that are opposed in this order have a mean cosine of −0.25.", "In a classical Monte Carlo (UppASD) the cooled state orders at 125 K, against 273 K in mean field. Since that state isn't the collinear order that was calculated, neither of its temperatures is given as a value. Couplings from small turns may not hold so far from the calculated order, so they suggest only that turning some spins would lower it.", "The response is on a k-mesh of 200 points, with a smearing of 0.05 eV.", "For Cr, Mn, Fe and Ni, r²SCAN's couplings are usually too strong (judging by Alaei et al., arXiv:2504.15764). Classical spins order too low, which partly hides that in the temperature.", "The remaining notes are on the crystal's structure and ground state.", "The crystal lies 71 meV per atom above another structure of this formula, a measured one (COD 9015000) in space group R-3c.", "Its opposed Cr moments are equal, as in an antiferromagnet, and it counts as ferrimagnetic only because no symmetry relates their sites."]}, "run_times": {"this_property": ["r²SCAN single point (10 atoms, 162 k-points, spin-polarised, light settings): 12 s on 4 vCPUs (Intel Xeon).", "r²SCAN single point with exchange couplings (10 atoms, 200 k-points, spin-polarised): 6.0 min on 4 vCPUs (Intel Xeon).", "UppASD, classical Heisenberg Monte Carlo temperature scan with the model's ground state (4 spins and 873 couplings per cell, supercells of some thousands of spins): 4.4 min on 2 vCPUs (AMD EPYC).", "Together these used 33 vCPU-minutes."]}}